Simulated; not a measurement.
{"formula": "NbV2Pt8", "space_group": "C2/m", "property": "relaxed structure and formation energy", "method": {"name": "r²SCAN", "program": "our DFT code", "known_error": "On magnetic metals in our tests, it missed measured formation enthalpies by 0.08 eV per atom and volumes by 2% on average. Its competing phases and elements may have used any of our builds. Put on one zero, their energies agreed within 0.13 meV per atom in nine of ten, but about one magnetic run in fifty ended in another state."}, "notes": ["A learned potential took the relaxation's first steps, and DFT finished it. No distortion of lower symmetry was looked for, except any that an order of spins or orbitals brings, so the crystal may be unstable against one.", "The values with spin–orbit coupling rest on a further run, with no atom moved and the spins started along c. All the others leave it out. In our tests on six compounds, our DFT code and VASP differed by 0.01 eV per atom on average in the coupling's effect on the formation energy.", "The hull is built from a list of measured and predicted phases of these elements, in the same method. Most of those were relaxed by a learned potential and then loosely by DFT, which in a few left the potential's cell as it was.", "In our tests the cohesive energies of 22 transition metals missed by 0.4 eV per atom on average, and a compound carries its elements' errors in proportion.", "The states at the Fermi level are averaged over about 0.1 eV.", "A label such as Pt1 counts that element's sites, in the structure's order.", "The formation energy is relative to bcc Nb, bcc V and fcc Pt.", "Our list of phases has no other structure of this formula, so none was compared.", "r²SCAN can give a metal moments that are too large, or that the real one lacks, and can choose the wrong order."], "caution": "Some of these results are doubtful; see the notes after them.", "structure": {"cell": {"a": 14.127, "b": 3.919, "c": 6.263, "beta": 106.81}, "sites": [["Nb", "2a", 0, 0, 0], ["V", "4i", 0.2794, 0, 0.3572], ["Pt", "4i", 0.1032, 0, 0.4524], ["Pt", "4i", 0.1823, 0, 0.9164], ["Pt", "4i", 0.3593, 0, 0.8077], ["Pt", "4i", 0.4548, 0, 0.2713]], "relaxed_in": "r²SCAN", "before_relaxation": {"source": "a calculated one from the Alexandria database", "space_group": "C2/m", "cell": {"a": 14.207, "b": 3.943, "c": 6.328, "beta": 107.38}, "sites": [["Nb", "2a", 0, 0, 0], ["V", "4i", 0.2808, 0, 0.353], ["Pt", "4i", 0.1058, 0, 0.454], ["Pt", "4i", 0.1822, 0, 0.914], ["Pt", "4i", 0.358, 0, 0.8044], ["Pt", "4i", 0.4557, 0, 0.2706]]}}, "values": {"formation_energy_eV_per_atom": -0.585, "energy_above_hull_meV_per_atom": 36, "cohesive_energy_eV_per_atom": 6.15, "band_gap_eV": 0.0, "states_at_fermi_level_per_eV_per_atom": 0.79, "unenhanced_sommerfeld_coefficient_mJ_per_K2_per_mol_of_atoms": 1.87, "density_g_per_cm3": 17.57, "volume_Å3_per_atom": 15.09, "magnetic_order": "antiferromagnetic", "kind_of_order_is_decided_in_this_method": false, "net_moment_μB_per_formula_unit": 0.0, "formation_energy_with_spin_orbit_eV_per_atom": -0.569, "band_gap_with_spin_orbit_eV": 0.0, "states_at_fermi_level_with_spin_orbit_per_eV_per_atom": 0.73, "dimensions_of_bonding": 3, "is_polar": false, "nearest_neighbours_Å": {"V–Pt": 2.62, "Pt–Pt": 2.7, "Nb–Pt": 2.77}, "neighbours": {"Nb": "12 Pt (2 at 2.77, 6 at 2.79 and 4 at 2.80 Å) [cuboctahedron]", "V": "10 Pt at 2.62 to 2.76 Å and 2 V at 2.93 Å [cuboctahedron]", "Pt1": "3 V (2 at 2.62 and 1 at 2.72 Å), 8 Pt at 2.70 to 3.14 Å and 1 Nb at 2.79 Å [cuboctahedron]", "Pt2": "3 V (1 at 2.70 and 2 at 2.76 Å), 8 Pt at 2.73 to 2.80 Å and 1 Nb at 2.77 Å [cuboctahedron]", "Pt3": "7 Pt at 2.70 to 2.83 Å, 3 V (1 at 2.72 and 2 at 2.75 Å) and 2 Nb at 2.80 Å [cuboctahedron]", "Pt4": "1 V at 2.68 Å, 9 Pt at 2.77 to 2.89 Å and 2 Nb at 2.79 Å [cuboctahedron]"}, "shortest_distances_of_other_pairs_Å": {"Nb–Nb": 3.92, "Nb–V": 3.93}, "lowest_mixture_of_other_formulas": [{"formula": "NbPt3", "space_group": "Pmmn", "share_of_atoms": 0.364, "formation_energy_eV_per_atom": -0.724, "structure_is_from": "the Materials Project"}, {"formula": "VPt3", "space_group": "Pm-3m", "share_of_atoms": 0.364, "formation_energy_eV_per_atom": -0.524, "structure_is_from": "the Materials Project"}, {"formula": "VPt2", "space_group": "Immm", "share_of_atoms": 0.273, "formation_energy_eV_per_atom": -0.615, "structure_is_from": "the Materials Project"}], "energy_above_that_mixture_meV_per_atom": 36}, "notes_on_the_results": {"notes": ["The magnetic order is undecided, since the lowest states are too close to rank with confidence."]}, "run_times": {"relaxation_and_ground_state": ["The learned potential PET-OMat, first guess at the structure, which DFT may not use (11 atoms): 9 s on 4 vCPUs (AMD EPYC).", "Our DFT code, r²SCAN single point (11 atoms, 72 k-points, spin-polarised): 19 s on 4 vCPUs (AMD EPYC).", "Our DFT code, r²SCAN single point, 20 runs: from 6 s (11 atoms, 336 k-points, light settings) to 1.9 min (44 atoms, 96 k-points, spin-polarised, light settings) on 16 vCPUs (AMD EPYC), summing to 11 min.", "Our DFT code, r²SCAN relaxation, 2 runs (spin-polarised): 32 s (11 atoms, 240 k-points, 6 steps) and 84 s (22 atoms, 300 k-points, 4 steps) on 16 vCPUs (AMD EPYC).", "Our DFT code, r²SCAN single point with band energies (22 atoms, 300 k-points, bands at 232 k-points, spin-polarised): 2.8 min on 16 vCPUs (AMD EPYC).", "Our DFT code, r²SCAN single point with density of states (22 atoms, 54 k-points, 432-point k-mesh for the density of states, spin-polarised): 47 s on 16 vCPUs (AMD EPYC).", "Our DFT code, r²SCAN+SOC single point with density of states (22 atoms, 54 k-points, 432-point k-mesh for the density of states): 2.4 min on 16 vCPUs (AMD EPYC).", "Together these used 5.1 vCPU-hours."]}}